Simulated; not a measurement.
{"formula": "RaClF", "space_group": "P4/nmm", "property": "band gap", "method": {"name": "HSE06, without phonons or spin–orbit coupling, but for the values that name the coupling", "program": "dft"}, "notes": ["The change that spin–orbit coupling makes to the gap is from HSE06 made self-consistent with it.", "The remaining notes are on the crystal's structure and ground state.", "Nearly all the compounds of Ra from which the hull is built are copies of like elements' compounds, so a missing competing phase is likelier than usual."], "values": {"band_gap_eV": 6.97, "gap_type": "direct", "valence_top_at": "Γ", "conduction_bottom_at": "Γ", "least_direct_gap_eV": 6.97, "band_gap_with_spin_orbit_eV": 6.86, "least_direct_gap_with_spin_orbit_eV": 6.86}, "structure": {"origin_choice": 2, "cell": {"a": 4.515, "c": 7.337}, "sites": [["Ra", "2c", 0.25, 0.25, 0.2057], ["Cl", "2c", 0.25, 0.25, 0.6525], ["F", "2a", 0.75, 0.25, 0]], "relaxed_in": "r²SCAN+rVV10", "starting_structure": "a guess, made by putting other elements into another crystal's structure, with its cell estimated from like compounds, by learned potentials and a fit to DFT's volumes"}, "ground_state": {"method": "r²SCAN+rVV10", "program": "dft", "energy_above_hull_meV_per_atom": 0, "band_gap_eV": 6.06, "band_gap_with_spin_orbit_eV": 5.98, "magnetic_order": "none"}, "notes_on_the_results": {"on_the_method": {"known_error": "In our tests on 19 halides to which it gave over 6 eV, HSE06 was 2 eV narrower than the measured gap on average."}}, "run_times": {"this_property": ["HSE06 single point (6 atoms, 32 k-points): 9 s on 16 vCPUs (Intel Xeon).", "HSE06+SOC single point (6 atoms, 32 k-points): 2.0 min on 16 vCPUs (Intel Xeon).", "Together these used 35 vCPU-minutes."]}}